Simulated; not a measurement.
{"formula": "Fe13Ge3", "space_group": "Amm2", "property": "magnetocrystalline anisotropy and orbital moments", "method": {"name": "r²SCAN with spin–orbit coupling, in the projected form, by second variation, summed by tetrahedra, without the spins' canting", "program": "dft", "known_error": "On 20 ferromagnetic metals in our tests, given their measured structures and orders, it had the measured easy direction for 16 and the anisotropy constant within a factor of two for 10, but another order can reverse its sign. r²SCAN has no unique form for spins that can tilt. On 60 random magnets with small cells, in the DFT code but with smearing, older PAW data and coarser k-meshes, the spin–orbit part in its multicollinear form, which we trust less, differed from the projected form's by a median of 21%, and had the other sign for 6."}, "notes": ["These values belong to the calculated collinear order, which may well not be the real one, and another order would have others.", "The anisotropy field is 2K/M, the magnetic hardness is √(K/μ₀M²), and the bound on the energy product is for a coercivity as large as that field.", "The anisotropy is for 0 K, and includes the dipolar energy. We haven't tested the orbital moments against measurements.", "An element's sites are numbered as they come in the structure.", "The remaining notes are on the crystal's structure and ground state.", "r²SCAN puts the magnetic metals Cr, Fe and Co too low in energy beside many of their compounds, so one that has been made can seem unstable, most of all where that element is among its competing phases.", "r²SCAN can give a metal moments that are too large, or that the real one lacks, and can choose the wrong order."], "caution": "The crystal's structure or ground state is in some doubt; see the notes after the results.", "structure": {"cell": {"a": 6.085, "b": 7.932, "c": 8.102}, "sites": [["Fe", "2a", 0, 0, 0], ["Fe", "2a", 0, 0, 0.4884], ["Fe", "2b", 0.5, 0, 0.4933], ["Fe", "4c", 0.2437, 0, 0.2539], ["Fe", "4d", 0, 0.251, 0.7494], ["Fe", "4e", 0.5, 0.2499, 0.2504], ["Fe", "8f", 0.2489, 0.2499, 0.4982], ["Ge", "2b", 0.5, 0, 0.0242], ["Ge", "4c", 0.2444, 0, 0.7331]], "relaxed_in": "r²SCAN", "starting_structure": "a calculated one from the Alexandria database"}, "values": {"anisotropy_constant_MJ_per_m3": 0.25, "anisotropy_energy_meV_per_magnetic_atom": 0.024, "easy_axis": "b", "hard_axis": "a", "direction_is_clear_of_the_k_point_error": true, "anisotropy_field_T": 0.31, "magnetic_hardness_parameter": 0.28, "bound_on_the_energy_product_kJ_per_m3": 425, "spin_magnetisation_T": 2.01, "orbital_moments_μB": {"spins along b": {"Fe1": 0.056, "Fe2": 0.059, "Fe3": 0.061, "Fe4": 0.056, "Fe5": 0.06, "Fe6": 0.057, "Fe7": 0.055}, "spins along c": {"Fe1": 0.056, "Fe2": 0.055, "Fe3": 0.063, "Fe4": 0.056, "Fe5": 0.058, "Fe6": 0.057, "Fe7": 0.054}}}, "ground_state": {"method": "r²SCAN", "program": "dft", "energy_above_hull_meV_per_atom": 57, "magnetic_order": "ferromagnetic"}, "notes_on_the_results": {"notes": ["Spin–orbit coupling is added to the collinear state by second variation. In r²SCAN the spin moments within atomic spheres are Fe1 2.85, Fe2 2.62, Fe3 2.73, Fe4 2.74, Fe5 2.72, Fe6 2.68, Fe7 2.73, Ge1 −0.07, Ge2 −0.09 μB.", "The easiest direction is b. Spins along c cost 0.0236 meV per magnetic atom more, and along a, the hardest, 0.0519. The barrier between the first two is K = 0.252 MJ/m³, to within about 0.043 from the k-points and how they are summed.", "In meV per magnetic atom, the energy along c less that along b is made of +0.0248 from spin–orbit coupling in second variation with smearing, +0.0040 from removing the smearing and −0.0051 from the dipolar fields between the atoms (without a sample's shape). Half the change in each element's spin–orbit energy is Fe +0.0247, Ge −0.0006. That splits what two elements cause together equally between them, and would add up to the first part if second order were exact.", "Orbital moments are means over a site's atoms, projected on orthogonalised (Löwdin) atomic orbitals, in second variation, and positive where parallel to the atom's spin.", "The dipolar part is summed over the spin density of the run without spin–orbit coupling. It leaves out each atom's field on itself, taking an atom to be all the points that lie nearest to it. With touching spheres as the atoms, it would be −0.0048 meV per magnetic atom, in place of −0.0051.", "In its projected form, r²SCAN sees the spin density only along the direction that is being tested, so a tilt of the spins away from that direction has no exchange field. Symmetry lets the spins cant when they lie along some of these directions. The projected form leaves out the energy of that canting, which can exceed the whole anisotropy, and reverse its sign.", "The finest k-mesh has 1,728 points. The directions' energies are summed on it by tetrahedra, which have no smearing but converge more slowly with the k-mesh. The density, the spin and orbital moments and the elements' shares have a Gaussian smearing of 0.1 eV. The PAW data and the cutoff, of 561 eV, are the defaults of the DFT code.", "The remaining notes are on the crystal's structure and ground state.", "Another structure of this formula, one from the Materials Project in space group Pm-3m, lies 26 meV per atom below the crystal."]}, "run_times": {"this_property": ["r²SCAN single point (16 atoms, 216 k-points, spin-polarised): 2.0 min on 8 vCPUs (Intel Xeon).", "NumPy and SciPy, dipolar sum over the spin density: 10 s on 8 vCPUs (Intel Xeon).", "r²SCAN single point with force-theorem magnetic anisotropy, continued from the converged state (16 atoms, 216 k-points, 1,728-point k-mesh for the non-self-consistent bands, spin-polarised): 24 min on 8 vCPUs (Intel Xeon).", "Together these used 3.6 vCPU-hours."]}}